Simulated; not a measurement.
{"formula": "MgInSn3", "space_group": "Ama2", "property": "orbital make-up of the electronic states", "method": {"name": "r²SCAN, with Löwdin's projections of the states", "program": "our DFT code", "known_error": "In our tests on 61 crystals, our DFT code and VASP agreed within 0.05 eV on a centre and 1 point on a share nine times in ten, but another choice of orbitals often changes a share by 10 to 60% of itself, and typically moves a centre by 0.1 eV, or by 0.3 for an early metal's d and 0.7 for a metal's p."}, "notes": ["Our DFT code projects the states on free atoms' orbitals, made orthogonal by Löwdin's method, and our own script averages over energy, so counts and shares are approximate.", "A shell's centre is the mean energy of the middle 80% of its filled states, over all its element's atoms, and its marks are the means around their 10% and 90% points. Its count includes its share of the bonds, so a formally empty shell has one too.", "Energies are from the Fermi level, and states are counted down to −17 eV. A shell may have gaps between its marks, so its centre is a mean and needn't be a level. Weight in a distant band can pull a mark far out, and the centre too.", "Densities of states are of both spins, and are converged to about 5%, except beside narrow peaks and in dips. Those at the Fermi level are averaged over about 0.1 eV, so beside a steep edge they take in its tail.", "The rest of the states lies in shells that aren't named, such as most elements' outer s, or in no orbital, as between the atoms. Most metals' empty p shells aren't projected on, so their neighbours' counts and shares take in part of that weight.", "These states are calculated without spin–orbit coupling, which would split In 5p and Sn 5p.", "The remaining notes are on the crystal's structure and ground state.", "r²SCAN puts grey tin, the reference for Sn, about 0.1 eV per atom too far below white tin, the metal (against the real difference in Mehl et al., arXiv:2010.07168). So a metal's formation energy can be about 0.1 eV too high for each Sn atom, as our fit to measured intermetallics also finds, with a wide scatter. That changes its energy above the hull only where elemental Sn is a competing phase."], "values": {"filled_shells": {"In 5s": {"electrons_per_atom": 1.2, "centre_eV": -5.41, "lower_mark_eV": -9.1, "upper_mark_eV": -1.9}, "In 5p": {"electrons_per_atom": 2.0, "centre_eV": -3.16, "lower_mark_eV": -8.4, "upper_mark_eV": -0.4}, "Sn 5s": {"electrons_per_atom": 1.5, "centre_eV": -6.96, "lower_mark_eV": -9.5, "upper_mark_eV": -2.4}, "Sn 5p": {"electrons_per_atom": 2.8, "centre_eV": -2.61, "lower_mark_eV": -6.9, "upper_mark_eV": -0.5}}, "states_at_the_fermi_level_per_eV_per_atom": 0.36, "mean_states_per_eV_per_atom_in_ranges_from_the_fermi_level": {"−1.5 to 0 eV": 0.52, "−0.3 to 0 eV": 0.45, "0 to 0.3 eV": 0.26, "0 to 1.5 eV": 0.32}, "shares_at_the_fermi_level_percent": {"Sn 5p": 67, "In 5p": 18, "Sn 5s": 7, "In 5s": 2, "the rest": 6}, "states_at_the_fermi_level_per_eV_per_atom_of_its_element": {"In 5s": 0.044, "In 5p": 0.32, "Sn 5s": 0.041, "Sn 5p": 0.4}}, "structure": {"cell": {"a": 12.591, "b": 8.047, "c": 5.707}, "sites": [["Mg", "4a", 0, 0, 0], ["In", "4b", 0.25, 0.1248, 0.1717], ["Sn", "4b", 0.25, 0.485, 0.2071], ["Sn", "8c", 0.0639, 0.1505, 0.4914]], "relaxed_in": "r²SCAN", "starting_structure": "a calculated one from the Alexandria database"}, "ground_state": {"method": "r²SCAN", "program": "our DFT code", "energy_above_hull_meV_per_atom": 117, "magnetic_order": "none"}, "notes_on_the_results": {"notes": ["Within 1.5 eV of the Fermi level the density of states, per eV and atom and averaged over about 0.1 eV, is highest (0.61) at −0.80 eV. Within 1.5 eV of the Fermi level it is lowest (0.16) at +0.50 eV."]}, "run_times": {"this_property": ["Our DFT code, r²SCAN single point with density of states (10 atoms, 192 k-points, 1,176-point k-mesh for the density of states): 2.3 min on 16 vCPUs (Intel Xeon)."]}}